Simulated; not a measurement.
{"formula": "Na4CrIr3S8", "space_group": "R-3m", "property": "refractive index and optical absorption", "method": {"name": "r²SCAN by independent particles, moved to HSE06's gap, without excitons, local fields, phonons or spin–orbit coupling", "program": "dft", "known_error": "We have no test on magnets, and in our tests on 54 other crystals with direct gaps over 1.2 eV, it missed the refractive index measured below the gap by 3% on average."}, "notes": ["In a magnet one shift for all transitions is crude, and those within an ion's own shell, which colour many such crystals, are missing. If p, d or f levels of Ir form a band edge, spin–orbit coupling mixes them, which can brighten a weak or forbidden transition, though not one that parity forbids, and can shrink the spread between polarisations.", "Spin–orbit coupling, which is left out, narrows the band gap by an estimated 0.05 eV, and may move the onsets by as much.", "HSE06 can open a false gap in a magnetic chalcogenide, pnictide or intermetallic compound of V, Cr, Fe, Co or Ni that is really a metal, or make a real gap far too wide: in one of our tests three times the measured one.", "The onsets share the error of HSE06's gap. In our tests on 44 magnetic insulators of 3d metals, HSE06 missed the measured gap, mostly an edge of absorption, by 0.7 eV on average, and was usually too wide.", "The remaining notes are on the crystal's structure and ground state.", "A non-collinear magnetic order, of which none was calculated, may be lower.", "r²SCAN can choose the wrong magnetic order, or give one to a crystal that really has none."], "caution": "Some of these results are doubtful; see the notes after them.", "values": {"refractive_index_at_long_wavelengths": 2.76, "electronic_permittivity": 7.6, "refractive_index_at_589_nm": 3.12, "refractive_index_at_589_nm_by_polarisation": {"across c": 3.3, "along c": 2.75}, "birefringence_at_long_wavelengths": 0.452, "birefringence_at_589_nm": 0.558, "abbe_number": null, "onset_of_direct_absorption_at_1_per_μm_eV": 2.19, "onset_above_band_gap_eV": 0.08, "onset_of_direct_absorption_at_10_per_μm_eV": 2.64, "direct_absorption_at_589_nm_per_μm": 0.16, "efficiency_of_an_ideal_solar_cell_0.5_μm_thick_by_direct_absorption_percent": 18.0}, "structure": {"cell": {"a": 7.235, "c": 18.867}, "sites": [["Na", "3a", 0, 0, 0], ["Na", "9e", 0.5, 0, 0], ["Cr", "3b", 0, 0, 0.5], ["Ir", "9d", 0.5, 0, 0.5], ["S", "6c", 0, 0, 0.2287], ["S", "18h", 0.1647, 0.8353, 0.1018]], "relaxed_in": "r²SCAN", "starting_structure": "a calculated one from the Alexandria database"}, "ground_state": {"method": "r²SCAN", "program": "dft", "energy_above_hull_meV_per_atom": 28, "magnetic_order": "antiferromagnetic"}, "notes_on_the_results": {"notes": ["Every transition is moved up by 0.85 eV, which makes the least direct gap 2.10 eV, as in HSE06. That is also its band gap. The calculated cell, of 32 atoms, is nearly 8 copies of a smaller one, whose bands it folds together, so the least direct gap here may be an indirect gap of that smaller cell.", "The transition across r²SCAN's least direct gap is weak: its Kane energy 2|p|²/m is 0.17 eV, as a mean over polarisations (0.09 across c and 0.33 along c). That is summed over the 2 transitions within about 0.03 eV of the lowest. The first transition at that point whose mean Kane energy is 1 eV or more lies 0.65 eV higher.", "Some polarisation reaches 1 per μm at 2.13 eV, and at 2.35 eV all of them do, a spread of 0.22 eV. By axis, it is first reached at 2.24 eV across c and 2.14 eV along c.", "Up to 9 eV, the mean ε₂, smoothed by 0.1 eV, has peaks of 9.8 at 4.3 eV and 7.9 at 6.4 eV.", "Light of 589 nm lies above the direct gap, so the index there is the real part of a complex one, which we haven't tested and which can change fast with the wavelength. The mean index rises by 0.3783 from 656 to 486 nm, for an Abbe number of 5.6, which doesn't count, since the crystal absorbs at or near those wavelengths.", "Sunlight (AM1.5G) offers 12.5 mA/cm² above the band gap of 2.10 eV, of which a film 500 nm thick on a mirror, with no reflection at its front, absorbs 10.9. With only the radiative loss of a perfect absorber with that gap, a film's efficiency would be 18.0%.", "The order of its spins splits polarisations that the given structure makes alike, so the spread of the onsets is unsure, and the birefringence may owe something to that order.", "The remaining notes are on the crystal's structure and ground state.", "Without a U, the gap in r²SCAN of a compound with moments on an open d shell can be several times too narrow."]}, "run_times": {"this_property": ["HSE06 single point with band energies (32 atoms, 18 k-points, bands at 6 k-points, spin-polarised): 3.2 min on 32 vCPUs (Intel Xeon).", "r²SCAN single point with independent-particle optics (32 atoms, 100 k-points, 302 bands, k·p interpolation between the k-points, spin-polarised): 5.9 min on 16 vCPUs (Intel Xeon).", "r²SCAN single point with independent-particle optics (32 atoms, 100 k-points, 1 k-point for the optics, 84 empty bands, spin-polarised): 93 s on 16 vCPUs (Intel Xeon).", "Together these used 3.7 vCPU-hours."]}}